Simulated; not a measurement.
{"formula": "Sr2YNpO6", "space_group": "P2_1/c", "property": "altermagnetism and spin splitting", "method": {"name": "r²SCAN+U (U = 1 eV on Np)", "program": "dft", "known_error": "Its classing of a given order agreed with a second analysis for all 137 antiferromagnets in our tests, so it is as sure as the calculated order and structure."}, "notes": ["These values belong to the calculated collinear order, which may well not be the real one, and another order would have others.", "In the calculated order, spins are opposed in all of the Np–Np pairs at 5.95 Å and in none at 5.98 Å. The real crystal's pattern can be another.", "The values leave out spin–orbit coupling.", "The remaining notes are on the crystal's structure and ground state.", "The moments on neptunium are the spins alone, without the orbital moment, which opposes the spin and is usually as large or larger. The real moments on neptunium, and their order, may be quite different, or they may vanish.", "With spin–orbit coupling a gap in r²SCAN+U is usually too narrow, so it needn't be nearer the real one than the gap without.", "r²SCAN+U can choose the wrong magnetic order, or give one to a crystal that really has none."], "caution": "The crystal's structure or ground state is in some doubt; see the notes after the results.", "values": {"is_altermagnet": false, "largest_spin_moment_within_a_sphere_μB": 1.84, "best_other_order_less_best_altermagnet_meV_per_magnetic_atom": -0.6}, "structure": {"cell": {"a": 5.953, "b": 6.058, "c": 10.323, "beta": 124.96}, "sites": [["Sr", "4e", 0.2592, 0.044, 0.7493], ["Y", "2a", 0, 0, 0], ["Np", "2d", 0.5, 0, 0.5], ["O", "4e", 0.1567, 0.0374, 0.2566], ["O", "4e", 0.258, 0.6955, 0.0488], ["O", "4e", 0.3572, 0.2112, 0.0545]], "relaxed_in": "r²SCAN+U (U = 1 eV on Np)", "starting_structure": "a calculated one from the Alexandria database"}, "ground_state": {"method": "r²SCAN+U", "program": "dft", "energy_above_hull_meV_per_atom": 0, "magnetic_order": "antiferromagnetic", "kind_of_order_is_decided_in_this_method": false}, "notes_on_the_results": {"notes": ["It isn't an altermagnet, since a translation takes one spin's atoms to the other's, which makes the two spins' bands the same at every k-point. Of the orders that were searched, the best altermagnet lies 0.6 meV per Np higher. That compares the best order of each sort on the structure and k-points of the search's rougher runs, and so leaves out what each gains by relaxing.", "The remaining notes are on the crystal's structure and ground state.", "The magnetic order is undecided, since the lowest states are too close to rank with confidence.", "The gap depends on the order: in r²SCAN+U and on the same k-points, another state, with a net moment of 2.0 μB per formula unit, has a gap that is 0.15 eV narrower.", "The ground state's band edges weren't searched for again with spin–orbit coupling, so its gap with that may be too wide."]}}